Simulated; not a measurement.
{"formula": "V3Ir", "space_group": "Pm-3n", "property": "relaxed structure and ground state", "method": {"name": "vdW-DF2", "program": "VASP 6.6.1", "in_general": "The crystal is relaxed with density functional theory in VASP, a plane-wave PAW code, using vdW-DF2, a nonlocal van der Waals functional, with spin. DFT starts from a learned potential's guess (PET-MAD or PET-OMat) where that lies near the starting structure, and from the starting structure too where the guess goes far. A few collinear magnetic orders are tried wherever a moment survives, and the relaxation keeps the starting symmetry unless such an order lowers it. All this is at 0 K, for perfectly ordered crystals, without zero-point energy, spin–orbit coupling or a Hubbard U. VASP gives the energies, forces and stresses, and our own optimiser moves the atoms and the cell, with the stress corrected for the finite cutoff."}, "structure": {"cell": {"a": 4.873}, "sites": [["V", "6c", 0.25, 0, 0.5], ["Ir", "2a", 0, 0, 0]], "relaxed_in": "vdW-DF2", "starting_structure": "a measured one from the Crystallography Open Database", "before_relaxation": {"space_group": "Pm-3n", "cell": {"a": 4.786}, "sites": [["V", "6c", 0.25, 0, 0.5], ["Ir", "2a", 0, 0, 0]]}}, "values": {"volume_Å3_per_atom": 14.46, "density_g_per_cm3": 9.9, "formation_energy_eV_per_atom": -0.465, "band_gap_eV": 0.0, "magnetic_order": "none"}, "measured": ["Measured at an unlisted temperature: a = 4.786 Å (Giessen et al., Journal of the Less-Common Metals 13, 62, 1967; COD 1523683). The relaxed volume is 5.5% larger."], "notes_on_the_results": {"notes": ["Relaxed V₃Ir: space group Pm-3n, 8 atoms in the primitive cell, 14.46 Å³ per atom, 9.90 g/cm³", "Neighbours: V has 10 V (2 at 2.44 and 8 at 2.98 Å) and 4 Ir at 2.72 Å. Ir has 12 V at 2.72 Å [icosahedron].", "Formation energy: −0.465 eV per atom, from bcc V (space group Im-3m) and fcc Ir (space group Fm-3m).", "Magnetism: no moments. No lower state came from starting with parallel or opposed spins.", "Band gap (vdW-DF2): none, so it is a metal. The density of states at the Fermi level, averaged over about 0.1 eV, is 0.61 per eV per atom."]}, "run_times": {"this_calculation": ["VASP, vdW-DF2 single point, 7 runs (8 atoms): from 34 s (54 k-points, spin-polarised, light settings) to 1.8 min (256 k-points, spin-polarised, light settings) on 16 vCPUs, summing to 8.5 min.", "VASP, vdW-DF2 single point, 3 runs (16 atoms, 128 k-points, spin-polarised, light settings): 4.0 to 5.6 min each on 32 vCPUs, summing to 14 min.", "The learned potential PET-OMat, finite-difference Hessian to precondition DFT's relaxation (8 atoms): 11 s on 4 vCPUs (AMD EPYC).", "VASP, vdW-DF2 relaxation (8 atoms, 256 k-points, 3 steps): 76 s on 16 vCPUs (AMD EPYC).", "VASP, vdW-DF2 single point with band energies (8 atoms, 500 k-points, bands at 72 k-points): 2.4 min on 16 vCPUs (AMD EPYC).", "Together these used 11 vCPU-hours."]}}